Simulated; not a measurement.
{"formula": "BaPt2GeSb", "space_group": "P2_1/m", "property": "optical response and colour of a metal", "method": {"name": "r²SCAN", "program": "dft", "known_error": "In our tests on 21 metals, its reflectance near 633 nm missed the measured one by 4 percentage points in the median, but by 19 to 28 in copper, TiN and AuAl₂, and in an earlier test by 38 in VN."}, "notes": ["The spectrum is that of independent particles, without local fields or spin–orbit coupling. The free electrons' damping isn't calculated, but taken as 0.1 eV. The transitions between bands are smeared by 0.1 eV, and their lifetimes, which would smooth peaks and dips, are left out.", "A reflectance is a flat surface's at normal incidence, and the colour is that of its mirror reflection in daylight. They and ε are means over polarisations. The film is free-standing and has that mean ε, and the sunlight is AM1.5G. The sphere is far smaller than the wavelength, and a value for a range is a mean over photon energy.", "The lowest plasmon is taken as the first energy at which ε₁ rises through zero with an ε₂ under 2, or under 5 if that zero is sharp. The strongest peak of energy loss can lie far higher. Over 8 eV ε₁ often grazes zero, so the plasmon can be many eV wide, and another zero could have counted. Its energy hasn't been tested against measurement."], "values": {"unscreened_plasma_energy_of_free_electrons_eV": 4.32, "least_unscreened_plasma_energy_over_polarisations_eV": 2.92, "polarisation_of_plasmon_and_onset": "in the direction in which the crystal conducts best", "lowest_plasmon_eV": 12.3, "interband_onset_eV": null, "reflectance_percent": {"450 nm": 35, "550 nm": 49, "633 nm": 60, "650 nm": 60}, "permittivity_at_633_nm": {"ε1": -6.4, "ε2": 12}, "interband_ε2": {"0.5 eV": 49, "0.75 eV": 39, "1 eV": 32, "1.25 eV": 21, "1.5 eV": 20, "2 eV": 11, "3 eV": 6.3, "5 eV": 7.7}, "plasmonic_quality_−ε1/ε2_at_633_nm": 0.55, "colour_CIELAB": {"L*": 76, "a*": 3, "b*": 16, "C*": 16}, "sunlight_absorbed_by_an_opaque_piece_percent": 42, "daylight_through_a_10_nm_film_percent": 42, "width_of_hyperbolic_range_eV": 0.0, "absorption_of_a_small_sphere_in_water_um2_per_um3": {"400 to 700 nm": 26, "700 to 1350 nm": 6.3}, "mean_interband_ε2_from_800_to_2500_nm": 31}, "structure": {"cell": {"a": 4.671, "b": 4.62, "c": 10.502, "beta": 91.43}, "sites": [["Ba", "2e", 0.2404, 0.25, 0.2605], ["Pt", "2e", 0.257, 0.25, 0.6053], ["Pt", "2e", 0.8036, 0.25, 0.0033], ["Ge", "2e", 0.7525, 0.25, 0.4998], ["Sb", "2e", 0.2888, 0.25, 0.8725]], "relaxed_in": "r²SCAN", "starting_structure": "a calculated one from the Open Quantum Materials Database"}, "ground_state": {"method": "r²SCAN", "program": "dft", "energy_above_hull_meV_per_atom": 13, "magnetic_order": "none"}, "notes_on_the_results": {"notes": ["The free electrons' plasma energy is 4.32 eV (4.9 along b, 4.8 at 3° from a and 2.9 nearly perpendicular to the ab plane). The plasmon is given for light polarised in the direction in which the crystal conducts best. That polarisation's ε₁ first rises through zero at 2.94 eV, but with an ε₂ of 6.4 that is too damped to count as a plasmon. The lowest zero that is sharp, or has little loss, is the plasmon at 12.30 eV.", "Up to 8 eV, the mean ε₂ of the transitions between bands has a local peak of 8.2 at 3.6 eV. For light polarised in the direction in which the crystal conducts best, the ε₂ of the transitions between bands is already over 1 at 0.3 eV, the lowest energy that is looked at, so no onset is given. A clear window, in which it stays under 1 just above the plasmon, is looked for only where the plasmon lies under 5 eV.", "At 633 nm, by axis, ε is −10 + 9.9i nearly perpendicular to the ab plane, −4.8 + 13i at 3° from a and −4.3 + 12i along b. Depending on the polarisation, the reflectance runs from 54 to 68%, a contrast of 14 points.", "Between 0.5 and 5 eV, a small sphere of it in water absorbs with its most prominent peak at 2.40 eV, where its cross-section for each volume is 32 μm² per μm³ and ε is −2.0 + 4.6i for the polarisation that absorbs most. By 5 eV that cross-section has risen further, to 47. The sphere's plasmon needs ε₁ near −3.5 and a small ε₂.", "From 6.56 eV to 7.82 eV, ε₁ is negative for one polarisation and positive for another, and that is the widest of several such stretches. But to count as hyperbolic it has to be larger in size than ε₂ in both, and no such range is 0.05 eV wide. Within that stretch it comes nearest at 7.57 eV, where ε is −1.2 + 6.1i along b and 1.1 + 5.7i at 15° from c."]}, "run_times": {"this_property": ["r²SCAN single point with independent-particle optics (10 atoms, 256 k-points, 128-point k-mesh for the optics, 172 bands, k·p interpolation between the k-points): 2.9 min on 4 vCPUs (AMD EPYC)."]}}